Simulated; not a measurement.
{"formula": "CsK2Te2", "space_group": "P2_1/m", "property": "plasma frequency and Fermi velocity", "method": {"name": "r²SCAN+rVV10", "program": "The DFT code and BoltzTraP2 26.3.1", "known_error": "In our tests on 28 metals, its plasma frequencies missed the measured ones by 13% in the median and were mostly too high, most of all in the magnets Fe and FeSn, at 1.7 and 2.6 times the measured."}, "notes": ["The sums over the Fermi surface are at 300 K, without spin–orbit coupling. The plasma frequency is Drude's, unscreened. All electrons are taken to have one mean free path λ, which isn't calculated. Correlations that make electrons heavier are left out."], "caution": "Some of these results are doubtful; see the notes after them.", "structure": {"cell": {"a": 5.715, "b": 5.781, "c": 14.019, "beta": 97.33}, "sites": [["Cs", "2e", 0.1811, 0.25, 0.2701], ["K", "2e", 0.3736, 0.25, 0.8802], ["K", "2e", 0.7496, 0.25, 0.4991], ["Te", "2e", 0.2932, 0.25, 0.6386], ["Te", "2e", 0.9236, 0.25, 0.0078]], "relaxed_in": "r²SCAN+rVV10", "starting_structure": "a calculated one from the Alexandria database"}, "values": {"plasma_frequency_eV": 1.86, "rms_fermi_velocity_1e5_m_per_s": 11.0, "resistivity_times_mean_free_path_1e-16_ohm_m2": 169, "lowest_plasma_frequency_eV": 0.22, "highest_plasma_frequency_eV": 3.2, "resistivity_times_mean_free_path_along_best_axis_1e-16_ohm_m2": 58.1, "resistivity_times_mean_free_path_along_worst_axis_1e-16_ohm_m2": null}, "ground_state": {"method": "r²SCAN+rVV10", "program": "dft", "energy_above_hull_meV_per_atom": 79, "magnetic_order": "none"}, "notes_on_the_results": {"notes": ["The plasma frequency is 3.20 eV along b, 0.39 at 27° from [101] and 0.22 at 19° from [10−1], with a root mean square of 1.86. On their own k-mesh, these sums have 0.051 states per eV and atom at the Fermi level.", "The resistivity times λ is 58.1 × 10⁻¹⁶ Ω m² along b, 2400 at 27° from [101] and 7600 at 19° from [10−1], with a harmonic mean of 169. A product of over 999 isn't given as a value, since it is only rough, and the k-mesh's noise can make it far too low.", "The figures for some directions aren't settled, since a plasma frequency differs by 0.21 eV between the two densest k-meshes that were used.", "A check of the slopes at some points suggests that the interpolation makes the plasma frequency about 4% too low.", "Its free electrons move almost only along one direction. Such a metal often opens a gap by a Peierls distortion, which needs a larger cell or less symmetry than the relaxation allows.", "The remaining notes are on the crystal's structure and ground state.", "The ground state's bands, in r²SCAN+rVV10, touch or overlap only slightly, and that functional can close a real gap."]}, "run_times": {"this_property": ["r²SCAN+rVV10 single point with band energies, 29 runs (10 atoms, 96 k-points): from 17 s (bands at 52 k-points) to 2.4 min (bands at 1,364 k-points) on 16 vCPUs (Intel Xeon), summing to 37 min.", "BoltzTraP2, band interpolation and Boltzmann transport, 5 runs (10 atoms, 2 bands): from 2 s (52 irreducible k-points) to 35 s (2,507 irreducible k-points) on 4 vCPUs (AMD EPYC), summing to 46 s.", "BoltzTraP2, band interpolation and Boltzmann transport, 2 runs (10 atoms, 2 bands): 2.0 min (7,170 irreducible k-points) and 12 min (15,007 irreducible k-points) on 32 vCPUs (AMD EPYC).", "Together these used 17 vCPU-hours."]}}